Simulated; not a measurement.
{"formula": "Ta6NbAl", "space_group": "Cmmm", "property": "plasma frequency and Fermi velocity", "method": {"name": "r²SCAN", "program": "The DFT code and BoltzTraP2 26.3.1", "known_error": "In our tests on 28 metals, its plasma frequencies missed the measured ones by 13% in the median and were mostly too high, most of all in the magnets Fe and FeSn, at 1.7 and 2.6 times the measured."}, "notes": ["BoltzTraP2 interpolated the bands from 1658 irreducible k-points. The sums over the Fermi surface are at 300 K, without spin–orbit coupling. The plasma frequency is Drude's, unscreened. All electrons are taken to have one mean free path λ, which isn't calculated. Correlations that make electrons heavier are left out."], "structure": {"cell": {"a": 6.593, "b": 9.283, "c": 4.622}, "sites": [["Ta", "4e", 0.25, 0.25, 0], ["Ta", "4h", 0.2316, 0, 0.5], ["Ta", "4j", 0, 0.2609, 0.5], ["Nb", "2a", 0, 0, 0], ["Al", "2b", 0.5, 0, 0]], "relaxed_in": "r²SCAN", "starting_structure": "a calculated one from the Alexandria database"}, "values": {"plasma_frequency_eV": 3.8, "rms_fermi_velocity_1e5_m_per_s": 3.08, "resistivity_times_mean_free_path_1e-16_ohm_m2": 11.9, "lowest_plasma_frequency_eV": 3.17, "highest_plasma_frequency_eV": 4.59, "resistivity_times_mean_free_path_along_best_axis_1e-16_ohm_m2": 8.38, "resistivity_times_mean_free_path_along_worst_axis_1e-16_ohm_m2": 17.4}, "ground_state": {"method": "r²SCAN", "program": "dft", "energy_above_hull_meV_per_atom": 61, "magnetic_order": "none"}, "notes_on_the_results": {"notes": ["The plasma frequency is 4.59 eV along a, 3.51 along b and 3.17 along c, with a root mean square of 3.80. On their own k-mesh, these sums have 1.03 states per eV and atom at the Fermi level.", "The resistivity times λ is 8.38 × 10⁻¹⁶ Ω m² along a, 13.3 along b and 17.4 along c, with a harmonic mean of 11.9.", "The remaining notes are on the crystal's structure and ground state.", "Another structure of this formula, one from our own calculations in space group I2_12_12_1, lies 60 meV per atom below the crystal."]}, "run_times": {"this_property": ["r²SCAN single point with band energies (8 atoms, 288 k-points, bands at 96 k-points): 12 s on 4 vCPUs (AMD EPYC).", "r²SCAN single point with band energies, 6 runs (8 atoms, 288 k-points): from 8 s (bands at 244 k-points) to 30 s (bands at 320 k-points) on 16 vCPUs, summing to 84 s.", "BoltzTraP2, band interpolation and Boltzmann transport, 4 runs (8 atoms, 6 bands): from 3 s (96 irreducible k-points) to 17 s (1,658 irreducible k-points) on 4 vCPUs (AMD EPYC), summing to 29 s.", "Together these used 25 vCPU-minutes."]}}